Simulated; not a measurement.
{"property": "formation energy and charge levels of a defect in a 2D semiconductor or insulator", "host": "monolayer ZrSe₂ (1T)", "formula": "ZrSe2", "defect": "an adatom of Ti", "symbol": "Ti_ad", "series": ["Adatoms on monolayer ZrSe₂, with what is put in changing", "Monolayers with Ti as an adatom, with the host changing"], "method": "Plane-wave PAW DFT in our DFT code, on a free-standing monolayer that repeats only in its plane, with no symmetry and no vibrations. r²SCAN+rVV10 made 110 rough relaxations in a cell of 36 sites at one k-point, from different sites, remade bonds, random moves and net spins, and from the lowest neutral shapes among 120 relaxations in the learned potential PET-MAD and in another. r²SCAN+rVV10 relaxed the lowest few at each charge in the main cell of 108 sites at Γ, and HSE06, which has no dispersion here, relaxed the lowest few of those, and each charge's shape at the next. r²SCAN+rVV10 also tried HSE06's lowest. rev-vdW-DF2 relaxed only r²SCAN+rVV10's lowest, or failing that HSE06's. Each of these three functionals has its own lattice, which is held. Forces were brought under 0.025 eV/Å. The charges from −2 to +2 were tried. The screened hybrid is a single point on HSE06's structure. It is r²SCAN with a share of exact exchange that follows the sheet's calculated screening, from 7% at short range to 100% at long range. Spin–orbit coupling is only in the values that name it, which are single points with any moment along the normal. Each listed charge's lowest state in the main cell was tested by our DFT code's search for lower electronic states. A charged cell is corrected to a lone defect by our own form of the dielectric-slab correction (after Komsa and others, Phys. Rev. X 4, 031044), with r²SCAN+rVV10's static polarisabilities and the far atoms' potentials. The large cell has 192 sites.", "lab_check_and_known_error": "This kind missed its lab check for levels, sites and ionisation energies, and passed it for the type of doping. The levels were measured by tunnelling in Mo and W dichalcogenides on substrates, while these sheets are free, and are themselves uncertain by 0.1 to 0.35 eV. With spin–orbit shifts added, HSE06's one-electron levels missed 21 measured depths by 0.30 eV on average (14% of the gap, against a mark of 10%), mostly by being shallower, and ordered 87% of clearly different pairs rightly. Its charge transition levels missed 12 by 0.29 eV (15%), the screened hybrid's by 0.27 (14%), and both ordered only 55% rightly. HSE06 had the measured type of doping in 24 of 26 cases, and the site, shape or spin in 10 of 14, some of them measured on thicker crystals, and two hosts' ionisation energies missed by 3% on average. Before doubtful measurements were set aside those were 25 of 29, 10 of 15 and, for three hosts, 6%. No formation energy was checked against a measurement. In r²SCAN+rVV10, and mostly in Mo and W dichalcogenides, a cell about twice as large moved formation energies and levels by 0.02 eV on average (under 1% of the mean energy or gap), though a shallow carrier's can move by 0.2. In that functional VASP repeated 49 formation energies to 0.02 eV on average (0.7% of their mean size), and 99 levels to under 0.01 eV (0.3% of the gap). In 59 cases from across this kind, a search with three times the starts found an HSE06 state that was over 0.1 eV lower (4% of a typical gap) at 10 of 195 charges, by up to 0.85 eV, though at none in a Mo or W dichalcogenide.", "definitions": "A defect counts as named while its guests stay near their sites and no other atom leaves its own by most of a bond. Other defects of the same atoms, such as swaps, weren't searched in full. Charge transition levels are thermodynamic, between the lowest shapes and spins found at each charge, and include the weakly screened energy of charging a sheet in vacuum. Of the band gaps, only the screened hybrid's and G₀W₀'s have that energy too, so a level just beyond another method's edge (a negative depth) can be inside a free sheet's gap. The screened hybrid's depths can be a few tenths of an eV too large, as its gap is mostly wider than G₀W₀'s and lacks spin–orbit coupling. A substrate or a dielectric would narrow the gap, and make donors and acceptors shallower. A carrier spreads over the cell if its mean weight on the outer half of the atoms is over 60% of that on all. A charge that is only such a carrier isn't counted, and a method that doesn't hold a charge has no value for its levels. A defect that is positive at mid-gap acts as a donor, and one that is negative as an acceptor, while a neutral one may still be a deep trap. There two charges are given where a level lies within 0.1 eV, and a neutral defect's spread carrier counts as given up. The screening length is 2π times the in-plane polarisability. One-electron levels are Kohn–Sham eigenvalues above that method's valence band, aligned by the far atoms with no charge correction. They're among the ten bands on either side of the last filled one, less those that spread over the cell. Without spin or spin–orbit coupling each holds two electrons. HSE06's solid reservoirs have r²SCAN+rVV10's cells, which are scaled to its own minimum unless they hold layers, chains or molecules. In a limit that is rich in one of the host's elements, the monolayer sets the other's, and no further compound is considered. A method in which the monolayer is unstable against its elements has no such limits. Heights count from the bent sheet, and nearest atoms are in Å from the defect's middle, with z along the normal. Moments are Hirshfeld's. A small v is a vacancy.", "notes": ["Ti_ad(+2) is counted, in r²SCAN+rVV10 and the runs that start from it, with another shape. There: One Ti lies 0.07 Å beyond the sheet's outer plane of atoms, in line with a site of Se on the sheet's far side along the normal, with 4 Se at 2.41 (×3) and 2.69 Å and 3 Zr at 3.00 Å. The sheet bends by 0.2 Å across the cell.", "Ti_ad(-2) has opposed moments in HSE06, which favours them, so it may be a broken-symmetry stand-in for the true spin state. Its largest moment is 1.1 μB there, and 0.0 in r²SCAN+rVV10, where a search found a state only 5 meV lower, probably with moments.", "The charge +3 wasn't tried, and may be stable too.", "In HSE06 the charge -1 is stable over less than 0.15 eV, which is within the method's error.", "In the screened hybrid the charge -2 is stable over less than 0.15 eV, which is within the method's error."], "host_values": {"lattice_constants_Å": {"HSE06": [3.792], "r²SCAN+rVV10": [3.793], "rev-vdW-DF2": [3.777]}, "bonds_in_HSE06_Å": {"Zr–Se": [2.69]}, "band_gap_eV": {"HSE06": 1.21, "screened hybrid": 1.82, "r²SCAN+rVV10": 0.84, "rev-vdW-DF2": 0.46, "r²SCAN+rVV10 with spin–orbit coupling": 0.69, "G₀W₀ from r²SCAN, on HSE06's structure": 1.74}, "valence_band_from_the_vacuum_eV": {"HSE06": -6.18, "screened hybrid": -6.5, "r²SCAN+rVV10": -5.99, "rev-vdW-DF2": -5.76, "r²SCAN+rVV10 with spin–orbit coupling": -5.83}, "static_screening_length_in_r²SCAN+rVV10_Å": 169.1, "carriers_trapped_by_the_perfect_sheet": {"about": "In the same cells and methods, the sheet with no defect was searched for a pair of holes or of electrons that traps itself, from joined atoms and broken bonds, and in HSE06 for a single carrier, from a few distortions. A positive depth means that they are lower trapped than in the band, and a negative one that the state is metastable. No barrier to trapping was calculated, and none of this was checked against a measurement.", "states": [{"carriers": "two holes", "structure_in_HSE06": "Of the host's atoms, these have drawn together: Se–Se from 3.79 to 2.39 Å. Of the host's atoms, these have drawn apart: Se–Zr from 2.69 to 3.69 Å (×2). The sheet bends by 0.3 Å across the cell.", "transition": "(+2/0)", "above_the_valence_band_eV": {"HSE06": -0.48, "screened hybrid": -0.25, "r²SCAN+rVV10": -0.73}}]}, "formation_energy_eV_per_formula_unit": {"HSE06": -4.71, "r²SCAN+rVV10": -4.49, "rev-vdW-DF2": -3.9}}, "formation_energy_when_neutral_eV": {"caution": "Some of these results are doubtful; see the notes after them.", "from hcp Ti": {"HSE06": 0.41, "r²SCAN+rVV10": 0.48, "rev-vdW-DF2": 0.38, "r²SCAN+rVV10 in the large cell": 0.57}, "notes_on_the_results": {"caution": ["The defect overlaps its images, so this value depends on the cell's size. In r²SCAN+rVV10 it moves by +0.18 eV from Γ to the zone's boundary."]}}, "energy_released_as_the_free_neutral_atom_joins_the_sheet_eV": {"HSE06": 3.68, "r²SCAN+rVV10": 4.39, "rev-vdW-DF2": 5.02, "r²SCAN+rVV10 in the large cell": 4.3}, "charge_with_the_Fermi_level_at_mid_gap": {"HSE06": "+2 or +1", "screened hybrid": "+1", "r²SCAN+rVV10": "+1", "rev-vdW-DF2": "+1 or 0"}, "charges_stable_within_the_gap": {"HSE06": [2, 1, 0, -1], "screened hybrid": [2, 1, 0, -1, -2]}, "charge_transition_levels": [{"transition": "(+2/+1)", "caution": "Some of these results are doubtful; see the notes after them.", "from_the_vacuum_eV": {"HSE06": -5.65, "screened hybrid": -5.78, "r²SCAN+rVV10": -5.74, "rev-vdW-DF2": -5.72, "r²SCAN+rVV10 with spin–orbit coupling": -5.73, "r²SCAN+rVV10 in the large cell": -5.74}, "above_the_valence_band_eV": {"HSE06": 0.53, "screened hybrid": 0.72, "r²SCAN+rVV10": 0.25, "rev-vdW-DF2": 0.04, "r²SCAN+rVV10 with spin–orbit coupling": 0.1, "r²SCAN+rVV10 in the large cell": 0.25}, "below_the_conduction_band_eV": {"HSE06": 0.67, "screened hybrid": 1.1, "r²SCAN+rVV10": 0.59, "rev-vdW-DF2": 0.41, "r²SCAN+rVV10 with spin–orbit coupling": 0.59, "r²SCAN+rVV10 in the large cell": 0.59}, "notes_on_the_results": {"caution": ["At the charge +2, r²SCAN+rVV10 has another shape or spin than HSE06, and rev-vdW-DF2 starts from that."]}}, {"transition": "(+1/0)", "from_the_vacuum_eV": {"HSE06": -5.24, "screened hybrid": -5.28, "r²SCAN+rVV10": -5.36, "rev-vdW-DF2": -5.53, "r²SCAN+rVV10 with spin–orbit coupling": -5.35, "r²SCAN+rVV10 in the large cell": -5.33}, "above_the_valence_band_eV": {"HSE06": 0.94, "screened hybrid": 1.22, "r²SCAN+rVV10": 0.63, "rev-vdW-DF2": 0.23, "r²SCAN+rVV10 with spin–orbit coupling": 0.48, "r²SCAN+rVV10 in the large cell": 0.66}, "below_the_conduction_band_eV": {"HSE06": 0.27, "screened hybrid": 0.6, "r²SCAN+rVV10": 0.21, "rev-vdW-DF2": 0.23, "r²SCAN+rVV10 with spin–orbit coupling": 0.21, "r²SCAN+rVV10 in the large cell": 0.18}}, {"transition": "(0/-1)", "from_the_vacuum_eV": {"HSE06": -5.01, "screened hybrid": -5.05, "r²SCAN+rVV10": -5.1, "rev-vdW-DF2": -5.28, "r²SCAN+rVV10 with spin–orbit coupling": -5.1, "r²SCAN+rVV10 in the large cell": -5.09}, "above_the_valence_band_eV": {"HSE06": 1.17, "screened hybrid": 1.44, "r²SCAN+rVV10": 0.89, "rev-vdW-DF2": 0.48, "r²SCAN+rVV10 with spin–orbit coupling": 0.73, "r²SCAN+rVV10 in the large cell": 0.9}, "below_the_conduction_band_eV": {"HSE06": 0.04, "screened hybrid": 0.38, "r²SCAN+rVV10": -0.04, "rev-vdW-DF2": -0.03, "r²SCAN+rVV10 with spin–orbit coupling": -0.04, "r²SCAN+rVV10 in the large cell": -0.06}}, {"transition": "(-1/-2)", "from_the_vacuum_eV": {"HSE06": -4.76, "screened hybrid": -4.8, "r²SCAN+rVV10": -4.84, "rev-vdW-DF2": -5.03, "r²SCAN+rVV10 with spin–orbit coupling": -4.83, "r²SCAN+rVV10 in the large cell": -4.84}, "above_the_valence_band_eV": {"HSE06": 1.42, "screened hybrid": 1.7, "r²SCAN+rVV10": 1.15, "rev-vdW-DF2": 0.73, "r²SCAN+rVV10 with spin–orbit coupling": 1.0, "r²SCAN+rVV10 in the large cell": 1.15}, "below_the_conduction_band_eV": {"HSE06": -0.21, "screened hybrid": 0.13, "r²SCAN+rVV10": -0.31, "rev-vdW-DF2": -0.27, "r²SCAN+rVV10 with spin–orbit coupling": -0.31, "r²SCAN+rVV10 in the large cell": -0.31}}], "agreement_of_the_methods": "HSE06, r²SCAN+rVV10 and rev-vdW-DF2 agree on the sign of the formation energy from the elements, and span 0.10 eV, or 21% of the largest. HSE06, screened hybrid, r²SCAN+rVV10 and rev-vdW-DF2 agree on its charge at mid-gap, though a level lies close to there. From the vacuum, the 4 functionals' (+2/+1) levels span 0.13 eV, or 11% of HSE06's gap. From the vacuum, the 4 functionals' (+1/0) levels span 0.29 eV, or 24% of HSE06's gap. From the vacuum, the 4 functionals' (0/-1) levels span 0.27 eV, or 22% of HSE06's gap. From the vacuum, the 4 functionals' (-1/-2) levels span 0.27 eV, or 22% of HSE06's gap.", "states": [{"charge": 2, "method": "HSE06", "net_spin_μB": 2, "structure": "One Ti lies 1.09 Å beyond the sheet's outer plane of atoms, in line with a site of Se on the sheet's far side along the normal, with 3 Se at 2.48 Å and 3 Zr at 3.41 and 3.60 (×2) Å.", "largest_moments_μB": ["Ti 1.62", "Zr 0.08"], "Bader_charges_e": ["Ti +1.39"], "one_electron_levels_in_the_gap_eV": {"HSE06": ["0.14: up, filled, 51% on Se, 38% on Ti, 11% on Zr"], "r²SCAN+rVV10 with spin–orbit coupling": ["0.10: filled", "0.19: filled"]}, "charge_correction_eV": 1.88, "nearest_atoms": ["Ti 0.00 0.00 2.64", "Se 1.98 1.05 1.60", "Se -1.99 1.05 1.60", "Se 0.00 -2.26 1.59", "Zr 0.00 2.18 0.01", "Zr 1.96 -1.20 -0.12", "Zr -1.97 -1.19 -0.12", "Se 0.00 -0.02 -1.52"], "next_states_found": [{"higher_by_eV": {"HSE06": 0.03}, "net_spin_μB": 2, "structure": "One Ti lies 0.13 Å beyond the sheet's outer plane of atoms, in line with a site of Se on the sheet's far side along the normal, with 4 Se at 2.42 (×3) and 2.72 Å and 3 Zr at 3.01 Å. The sheet bends by 0.2 Å across the cell."}]}, {"charge": 1, "method": "HSE06", "net_spin_μB": 3, "structure": "One Ti lies 0.87 Å beyond the sheet's outer plane of atoms, in line with a site of Se on the sheet's far side along the normal, with 3 Se at 2.46 Å and 3 Zr at 3.27 Å.", "largest_moments_μB": ["Ti 1.72", "Zr 0.20", "Zr 0.19", "Zr 0.19", "Se 0.06", "Se 0.06", "Se 0.06"], "Bader_charges_e": ["Ti +1.28"], "one_electron_levels_in_the_gap_eV": {"HSE06": ["0.33 (×2): up, filled, 40% on Se, 33% on Ti, 27% on Zr"], "r²SCAN+rVV10 with spin–orbit coupling": ["0.20 (×2): filled"]}, "charge_correction_eV": 0.52, "nearest_atoms": ["Ti 0.00 0.00 2.49", "Se 2.01 1.16 1.69", "Se 0.00 -2.33 1.69", "Se -2.01 1.16 1.69", "Zr 1.92 -1.11 0.09", "Zr 0.00 2.22 0.09", "Zr -1.92 -1.11 0.09", "Se 0.00 0.00 -1.42"], "next_states_found": [{"higher_by_eV": {"HSE06": 0.17}, "net_spin_μB": 1, "structure": "One Ti lies 0.99 Å beyond the sheet's outer plane of atoms, in line with a site of Se on the sheet's far side along the normal, with 3 Se at 2.45 (×2) and 2.47 Å and 3 Zr at 3.32, 3.46 and 3.53 Å."}, {"higher_by_eV": {"HSE06": 0.23}, "net_spin_μB": 3, "structure": "One Ti lies 0.07 Å beyond the sheet's outer plane of atoms, in line with a site of Se on the sheet's far side along the normal, with 4 Se at 2.42 (×3) and 2.69 Å and 3 Zr at 2.99 Å. The sheet bends by 0.2 Å across the cell."}]}, {"charge": 0, "method": "HSE06", "net_spin_μB": 2, "structure": "One Ti lies 0.83 Å beyond the sheet's outer plane of atoms, in line with a site of Se on the sheet's far side along the normal, with 3 Se at 2.45 Å and 3 Zr at 3.19 and 3.23 (×2) Å.", "largest_moments_μB": ["Ti 1.59", "Zr 0.19", "Zr 0.18", "Se 0.06", "Zr -0.06"], "Bader_charges_e": ["Ti +1.24"], "one_electron_levels_in_the_gap_eV": {"HSE06": ["0.31 (×2): up, filled, 40% on Se, 33% on Ti, 28% on Zr", "0.84: down, filled, 59% on Zr, 34% on Se, 7% on Ti"], "r²SCAN+rVV10 with spin–orbit coupling": ["0.18 (×2): filled", "0.57: filled"]}, "nearest_atoms": ["Ti 0.00 0.00 2.47", "Se 0.02 -2.33 1.71", "Se -2.01 1.18 1.71", "Se 2.02 1.17 1.71", "Zr -1.88 -1.09 0.13", "Zr 0.01 2.20 0.10", "Zr 1.91 -1.09 0.10", "Se 0.00 0.00 -1.44"], "next_states_found": [{"higher_by_eV": {"HSE06": 0.08}, "net_spin_μB": 4, "structure": "One Ti lies 0.84 Å beyond the sheet's outer plane of atoms, in line with a site of Se on the sheet's far side along the normal, with 3 Se at 2.45 Å and 3 Zr at 3.27 Å."}, {"higher_by_eV": {"HSE06": 0.14}, "net_spin_μB": 0, "structure": "One Ti lies 0.10 Å beyond the sheet's outer plane of atoms, in line with a site of Se on the sheet's far side along the normal, with 4 Se at 2.42 (×3) and 2.70 Å and 3 Zr at 2.91 Å. The sheet bends by 0.2 Å across the cell."}]}, {"charge": -1, "method": "HSE06", "net_spin_μB": 1, "structure": "One Ti lies 0.80 Å beyond the sheet's outer plane of atoms, in line with a site of Se on the sheet's far side along the normal, with 3 Se at 2.45 Å and 3 Zr at 3.12 (×2) and 3.16 Å.", "largest_moments_μB": ["Ti 1.36", "Zr 0.14", "Zr -0.10", "Zr -0.08", "Zr -0.08"], "Bader_charges_e": ["Ti +1.17"], "one_electron_levels_in_the_gap_eV": {"HSE06": ["0.22: up, filled, 41% on Se, 32% on Ti, 27% on Zr", "0.25: up, filled, 38% on Ti, 36% on Se, 26% on Zr", "0.68: down, filled, 54% on Zr, 35% on Se, 11% on Ti", "0.81: down, filled, 58% on Zr, 33% on Se, 9% on Ti", "1.12: down, empty, 61% on Zr, 35% on Se"], "r²SCAN+rVV10 with spin–orbit coupling": ["0.12: filled", "0.16: filled", "0.40: filled", "0.52: filled", "0.60: empty"]}, "charge_correction_eV": 0.29, "nearest_atoms": ["Ti 0.00 0.00 2.43", "Se -2.03 1.17 1.71", "Se 0.03 -2.35 1.74", "Se 2.05 1.15 1.74", "Zr -1.81 -1.06 0.12", "Zr 0.02 2.10 0.12", "Zr 1.84 -1.07 0.09", "Se 0.00 0.00 -1.55"]}, {"charge": -2, "method": "HSE06", "net_spin_μB": 0, "structure": "One Ti lies 0.77 Å beyond the sheet's outer plane of atoms, in line with a site of Se on the sheet's far side along the normal, with 3 Se at 2.43 Å and 3 Zr at 3.09 Å.", "largest_moments_μB": ["Ti 1.05", "Zr -0.11", "Zr -0.10", "Zr -0.10", "Zr -0.10", "Zr -0.10", "Zr -0.10"], "Bader_charges_e": ["Ti +1.13"], "one_electron_levels_in_the_gap_eV": {"HSE06": ["0.05: up, filled, 47% on Ti, 28% on Se, 24% on Zr", "0.35 (×2): up, filled, 36% on Ti, 33% on Se, 31% on Zr", "0.58: down, filled, 53% on Zr, 34% on Se, 13% on Ti", "0.76 (×2): down, filled, 57% on Zr, 32% on Se, 11% on Ti"], "r²SCAN+rVV10 with spin–orbit coupling": ["0.13 (×2): filled", "0.37 (×4): filled"]}, "charge_correction_eV": 1.43, "nearest_atoms": ["Ti 0.00 0.00 2.40", "Se 2.02 1.17 1.74", "Se 0.00 -2.34 1.74", "Se -2.02 1.17 1.73", "Zr 1.80 -1.04 0.12", "Zr -1.80 -1.04 0.12", "Zr 0.00 2.08 0.12", "Se 0.00 0.00 -1.58"]}], "lowest_neutral_shapes_of_the_search": [{"method": "r²SCAN+rVV10, roughly, in the small cell", "above_the_lowest_eV": 0.0, "net_spin_μB": 2, "structure": "One Ti lies 0.77 Å beyond the sheet's outer plane of atoms, in line with a site of Se on the sheet's far side along the normal, with 3 Se at 2.45 Å and 3 Zr at 3.11 Å."}, {"method": "r²SCAN+rVV10, roughly, in the small cell", "above_the_lowest_eV": 0.09, "net_spin_μB": 0, "structure": "One Ti lies 0.01 Å beyond the sheet's outer plane of atoms, in line with a site of Se on the sheet's far side along the normal, with 4 Se at 2.41 (×3) and 2.68 Å and 3 Zr at 2.90 Å."}, {"method": "r²SCAN+rVV10, roughly, in the small cell", "above_the_lowest_eV": 0.57, "net_spin_μB": 2, "structure": "One Ti lies 1.13 Å beyond the sheet's outer plane of atoms, in line with a site of Zr along the normal, with 3 Se at 2.51 Å and 1 Zr at 2.76 Å."}], "run_times": ["r²SCAN+rVV10 single point in our DFT code (36 atoms): 15 s on 4 vCPUs (AMD EPYC).", "r²SCAN+rVV10 rough relaxations of the search, up to eight in turn, in our DFT code, 22 runs (37 atoms): 51 to 14,989 s each on 4 vCPUs (AMD EPYC, Intel Xeon).", "relaxations with a learned potential, and not DFT (37 atoms): 11 s on one shared H100.", "relaxations with the learned potential PET-MAD, and not DFT (37 atoms): 126 s on 16 vCPUs (AMD EPYC).", "r²SCAN+rVV10 single point in our DFT code, 7 runs (108 to 109 atoms): 42 to 290 s each on 16 vCPUs (AMD EPYC, Intel Xeon).", "r²SCAN+rVV10 relaxation in our DFT code, 15 runs (109 atoms): 114 to 969 s each on 16 vCPUs (AMD EPYC, Intel Xeon).", "HSE06 single point in our DFT code (108 atoms): 16 s on one H200.", "HSE06 relaxation in our DFT code, 14 runs (109 atoms): 17 to 42 s each on one H200.", "HSE06 relaxation in our DFT code (109 atoms): 16 s on one H100.", "HSE06 search for a lower electronic state in our DFT code, 4 runs (109 atoms): 38 to 64 s each on one H200.", "HSE06 search for a lower electronic state in our DFT code, 3 runs (109 atoms): 46 to 114 s each on one H100.", "r²SCAN+rVV10 search for a lower electronic state in our DFT code, 7 runs (109 atoms): 231 to 958 s each on 16 vCPUs (AMD EPYC, Intel Xeon).", "screened hybrid single point in our DFT code (108 atoms): 32 s on one H200.", "screened hybrid single point with a search for a lower electronic state in our DFT code, 4 runs (109 atoms): 115 to 146 s each on one H200.", "rev-vdW-DF2 single point in our DFT code (108 atoms): 57 s on 16 vCPUs (AMD EPYC).", "rev-vdW-DF2 relaxation with a search for a lower electronic state in our DFT code, 5 runs (109 atoms): 110 to 402 s each on 16 vCPUs (AMD EPYC, Intel Xeon).", "r²SCAN+rVV10 spin–orbit single point in our DFT code (108 atoms): 15 s on one H200.", "r²SCAN+rVV10 spin–orbit single point with a search for a lower electronic state in our DFT code, 4 runs (109 atoms): 38 to 47 s each on one H200.", "r²SCAN+rVV10 single point in our DFT code (192 atoms): 14 s on one H200.", "r²SCAN+rVV10 relaxation in our DFT code, 4 runs (193 atoms): 25 to 34 s each on one H200.", "screened hybrid single point with a search for a lower electronic state in our DFT code (109 atoms): 148 s on one H100.", "r²SCAN+rVV10 spin–orbit single point with a search for a lower electronic state in our DFT code (109 atoms): 24 s on one H100.", "r²SCAN+rVV10 relaxation in our DFT code (193 atoms): 21 s on one H100."]}